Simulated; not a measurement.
{"what": "Modifying a surface, as before an etch: N replaced by 3 F, on bare tetragonal W₂N(001), of the β-Mo₂N type", "coverage": "12 exchanges in the cell, which is 8.2 per nm², or 3/2 for each (1×1) cell of the unreconstructed face", "series": "The coverage changes, through 1, 4, 8 and 12 in the cell.", "method": "Plane-wave PAW DFT in our DFT code, with a smooth cutoff centred on 570 eV, a Γ-centred 3×3 mesh, a dipole correction, and Gaussian smearing of 0.2 eV, extrapolated to zero. Slabs and gases were relaxed in r²SCAN+rVV10. RPBE and rev-vdW-DF2 are single points on the r²SCAN+rVV10 structures and lattice, and of those only rev-vdW-DF2 has dispersion. The cell keeps the untreated lattice, so a modified layer can be strained. Energies have no zero-point, thermal or spin–orbit terms, and none is a barrier. Each slab's energy had a search for lower electronic states, spin-polarised ones included. Each gas is the lowest of a few shapes, in each functional's own lowest spin, which needn't be the measured ground state.", "starting_surface": "W₆₄N₃₂, over 146.5 Å². The slab was cut from the bulk crystal, with 4 atomic layers. The lowest 2 are held at the bulk's places. The best arrangements from annealing with the learned potential PET-MAD-S were at most 0.01 eV lower in DFT. This ordered crystal is a model of the cubic phase, whose N atoms are disordered.", "search": "Basin hopping with short anneals, on the learned potentials PET-MAD-XS and PET-MAD-S (1.6), which have no spin, tried 24,445 structures, with the added atoms on the surface, in its bonds and beneath it. From the lowest, 400 more were tried on another learned potential. In at least one round the lowest there didn't count, as part of its layer had come off or stood too high. The surface's own atoms could move, but none was added or lost beyond the exchange, which fixes only the net composition. A structure didn't count if a molecule had come off, if two like added atoms had bonded, if one lay among the held atoms, or if it stood over 6 Å above the starting top. DFT calculated 11 of them and relaxed 2, with PET-MAD-S choosing the optimiser's steps. 9 others went uncalculated, for want of time. The lowest in this cell needn't be the real surface's form, nor one that it can reach.", "known_errors": "This surface's values haven't been checked against measurements. On elemental metals, r²SCAN+rVV10 overbound 14 measured adatoms by a mean 12% of their bonds (0.41 eV), and RPBE erred by 5%. Against nine measured enthalpies of reactions among main-group gases, the bare electronic energies were off by a mean 2% (0.16 eV) in r²SCAN+rVV10, 8% in RPBE, 5% in rev-vdW-DF2 and 2% in HSE06. Against four of tungsten's fluorides, which also lack spin–orbit coupling, r²SCAN+rVV10 overbound by a mean 7% (0.9 eV). Removal energies haven't been checked against measurements, and aren't etch rates. They can jump by several eV between coverages, with how well the hole heals. Of about 1,600 whose remaining atoms another calculation also reached, a fifth were over 10% lower with the rest in its lowest known form. RPBE's removal energies can be far below the others'. In one test each on Si, TiN and HfO₂, relaxing the slabs in RPBE at its own volume raised them by 1, 5 and 19% (up to 0.65 eV), which closed under a fifth of that difference. A second search, twice as hard and from another seed, ended over 0.05 eV a cell above or below the first in 3 of 78 plain overlayers, and in 33 of 76 rebuilt layers. Those 33 differed by a median 3% of the mean reaction energy (0.04 eV), and four by over 10%. On the same structures and one k-point, VASP differed from our DFT code by a mean 0.7% in both 173 reaction energies (0.01 eV) and 100 removal energies (0.03 eV). Lower structures can still have been missed. A rebuilt layer's shift of levels depends on the structure that its search ended in, which all the methods share. In 76 such layers a second search moved it by a mean 22% (0.24 eV) in r²SCAN+rVV10, and by up to 2 eV, with a change of sign. It moved 78 plain overlayers' shifts by a mean 4%, and seven of those by 0.05 to 0.5 eV.", "doubts": ["Some of these results are doubtful; see the notes after them."], "lowest_structure_in_r²SCAN+rVV10": "Back bonds broken in the cell, besides those of the atoms that were exchanged: 12. Added atoms that lie beneath a neighbour: 8. Atoms other than H, N, O, S and halogens that lie over 1.2 Å from the starting places that they best match: 4 W (up to 4.7 Å; 4 lifted by over 1.5 Å, and at most 3.6). New bonds among the surface's own atoms: 4 W–W.", "reaction_energies_eV (negative is downhill)": [{"reaction": "N(surface) + 3 HF(g) → 3 F(surface) + NH₃(g)", "mean_from_the_starting_surface": {"r²SCAN+rVV10": -2.48, "RPBE": -1.71, "rev-vdW-DF2": -1.85}, "methods_on_its_sign": "they agree", "mean_from_8_to_12_in_the_cell": {"r²SCAN+rVV10": -0.35, "RPBE": -1.07, "rev-vdW-DF2": -0.1}}, {"reaction": "N(surface) + 3/2 F₂(g) → 3 F(surface) + 1/2 N₂(g)", "mean_from_the_starting_surface": {"r²SCAN+rVV10": -9.92, "RPBE": -9.0, "rev-vdW-DF2": -9.14}, "methods_on_its_sign": "they agree"}], "taking_off_an_atom": {"about": "The energy to take one atom of the surface into the gas, alone or with ligands from within 5 Å. PET-MAD-S ranked up to 12 unlike atoms that have enough within that reach, mostly with only their own and the nearest others, and DFT relaxed what the easiest of those left behind. That had no further search, so each value is an upper bound on its reaction's energy in this cell. A lone atom was taken from a modified site. Bonds and moves are net changes, since a like atom can drop into the hole. Only these products were tried.", "from_this_surface": [{"leaves_as": "WF₅(g)", "its_unpaired_electrons_in_r²SCAN+rVV10": 1, "energy_eV": {"r²SCAN+rVV10": 1.92, "RPBE": 0.5, "rev-vdW-DF2": 1.63}, "methods_on_the_sign": "they agree", "bonds_cut": {"W–F": 1}, "its_ligands": "It had 5 of its 5 ligands already.", "atoms_tried": 4, "largest_move_of_the_rest_Å": 0.6}, {"leaves_as": "WF₆(g)", "its_unpaired_electrons_in_r²SCAN+rVV10": 0, "energy_eV": {"r²SCAN+rVV10": 1.1, "RPBE": -0.49, "rev-vdW-DF2": 0.69}, "methods_on_the_sign": "they disagree, though the two with dispersion agree", "bonds_cut": {"W–F": 1}, "its_ligands": "It had 6 of its 6 ligands already.", "atoms_tried": 3, "largest_move_of_the_rest_Å": 0.48}, {"leaves_as": "NF₃(g)", "its_unpaired_electrons_in_r²SCAN+rVV10": 0, "energy_eV": {"r²SCAN+rVV10": 11.9, "RPBE": 10.77, "rev-vdW-DF2": 11.45}, "methods_on_the_sign": "they agree", "bonds_cut": {"W–F": 3, "W–N": 4}, "net_bonds_gained_by_the_rest": {"W–F": 3}, "its_ligands": "It had none of its 3 ligands, and took 3 from other atoms.", "atoms_tried": 2, "largest_move_of_the_rest_Å": 2.04}], "from_the_starting_surface": [{"leaves_as": "W(g)", "its_unpaired_electrons_in_r²SCAN+rVV10": 6, "energy_eV": {"r²SCAN+rVV10": 8.07, "RPBE": 7.47, "rev-vdW-DF2": 8.79}, "methods_on_the_sign": "they agree", "bonds_cut": {"W–N": 3}, "atoms_tried": 3, "largest_move_of_the_rest_Å": 0.22, "doubts": ["Some of these results are doubtful; see the notes after them."], "notes_on_the_results": {"doubts": ["It's magnetic in r²SCAN+rVV10 (3.2 μB over all atoms) but hardly or not at all in RPBE, so that may be r²SCAN's known excess of magnetism."]}}]}, "the_modified_layer": {"about": "All in r²SCAN+rVV10, as means over each group. For the surface's own atoms, two numbers are the values before and after the modification. Bonds are judged by distance. A back bond joins two of the starting surface's atoms, other than H and terminal groups, and counts as broken once it's 25% longer or another atom has gone into it. ICOHP (more negative for a stronger covalent bond, and not a bond energy) and the bond order ICOBI come from our DFT code's own, still provisional projection, and compare only between bonds of the same elements. Bader's charges are left out where their basins are in doubt. Löwdin's depend on the projection, and show only trends.", "added_atoms": [{"atoms": "18 F, bonded to 1 W", "height_over_those_Å": 0.69, "Bader_charge_e": -0.59, "Löwdin_charge_e": -0.37, "F–W": {"length_Å": 1.84, "range_Å": [1.82, 1.87], "ICOHP_eV": -6.91, "ICOBI": 0.83}}, {"atoms": "6 F, bonded to 2 W, with at least one of those over 0.6 Å above it", "height_over_those_Å": 0.33, "Bader_charge_e": -0.71, "Löwdin_charge_e": -0.46, "F–W": {"length_Å": 2.07, "range_Å": [1.99, 2.16], "ICOHP_eV": -3.46, "ICOBI": 0.35}}, {"atoms": "4 F, bonded to 2 W", "height_over_those_Å": 1.39, "Bader_charge_e": -0.69, "Löwdin_charge_e": -0.45, "F–W": {"length_Å": 2.101, "range_Å": [2.0, 2.21], "ICOHP_eV": -3.18, "ICOBI": 0.34}}, {"atoms": "4 F, bonded to 3 W", "height_over_those_Å": 1.11, "Bader_charge_e": -0.73, "Löwdin_charge_e": -0.47, "F–W": {"length_Å": 2.231, "range_Å": [2.13, 2.34], "ICOHP_eV": -2.09, "ICOBI": 0.21}}, {"atoms": "2 F, bonded to 1 W, with at least one of those over 0.6 Å above it", "height_over_those_Å": -1.28, "Bader_charge_e": -0.61, "Löwdin_charge_e": -0.39, "F–W": {"length_Å": 1.856, "ICOHP_eV": -6.58, "ICOBI": 0.78}}, {"atoms": "2 F, bonded to 4 W", "height_over_those_Å": 1.04, "Bader_charge_e": -0.74, "Löwdin_charge_e": -0.47, "F–W": {"length_Å": 2.346, "range_Å": [2.19, 2.49], "ICOHP_eV": -1.49, "ICOBI": 0.16}}], "lowest_and_highest_added_atom_over_the_starting_top_Å": [-0.2, 4.53], "mean_distance_to_the_nearest_like_added_atom_Å": {"F": 2.58}, "the_surface's_atoms": [{"atoms": "6 W, bonded to 1 F of the added atoms", "rise_Å": -0.22, "Bader_charge_e": [0.78, 0.54], "change_of_Löwdin_charge_e": -0.04, "back_bonds_an_atom": {"before": 5.0, "kept": 1.3, "broken": 1.3, "lost_in_the_exchange": 2.3, "new": {"W": 2.0}}, "kept_back_bonds": {"to": "N, W", "length_Å": [2.547, 2.376], "ICOHP_eV": [-2.3, -3.78], "ICOBI": [0.362, 0.591]}}, {"atoms": "6 W, bonded to 2 F of the added atoms", "rise_Å": -0.18, "Bader_charge_e": [0.88, 1.16], "change_of_Löwdin_charge_e": 0.29, "back_bonds_an_atom": {"before": 3.3, "kept": 2.3, "lost_in_the_exchange": 1.0, "new": {"W": 0.7}}, "kept_back_bonds": {"to": "N, W", "length_Å": [2.311, 2.281], "ICOHP_eV": [-3.68, -3.96], "ICOBI": [0.6, 0.611]}}, {"atoms": "6 W, bonded to 3 F of the added atoms", "rise_Å": -0.46, "Bader_charge_e": [0.88, 0.81], "change_of_Löwdin_charge_e": 0.17, "back_bonds_an_atom": {"before": 3.3, "kept": 1.0, "lost_in_the_exchange": 2.3, "new": {"W": 1.7}}, "kept_back_bonds": {"to": "N, W", "length_Å": [2.517, 2.567], "ICOHP_eV": [-3.09, -3.3], "ICOBI": [0.626, 0.601]}}, {"atoms": "4 lifted W, bonded to 6 F of the added atoms", "rise_Å": 3.52, "Bader_charge_e": [0.65, 3.25], "change_of_Löwdin_charge_e": 1.81, "size_of_the_Hirshfeld_moment_μB": [0, 0.46], "back_bonds_an_atom": {"before": 4.0, "kept": 0.0, "broken": 3.0, "lost_in_the_exchange": 1.0}}], "broken_back_bonds_in_the_cell": 12, "the_cell's_net_and_summed_absolute_moments_μB": {"before": [0.0, 3.0], "after": [-2.67, 6.7], "note": "3.7 of that last sum lies on the held atoms at the slab's back, and not in the modified layer."}}, "levels_eV": {"work_function_before_and_after": {"r²SCAN+rVV10": [3.89, 5.92], "RPBE": [3.71, 5.42], "rev-vdW-DF2": [4.19, 5.72]}, "its_change": {"r²SCAN+rVV10": 2.03, "RPBE": 1.72, "rev-vdW-DF2": 1.52}}, "other_structures": {"others_that_r²SCAN+rVV10_relaxed_to_within_0.01_to_0.2_eV_a_cell": 0}, "structure": {"about": "Relaxed in r²SCAN+rVV10, in Cartesian Å, and without its 48 deepest atoms.", "cell": [[12.103, 0.0, 0.0], [0.0, 12.103, 0.0], [0.0, 0.0, 26.0]], "added": ["F 8.10 10.03 12.88", "F 2.04 3.98 12.88", "F 4.65 4.27 12.78", "F 10.70 10.32 12.78", "F 7.77 4.67 12.75", "F 1.72 10.72 12.75", "F 2.09 1.20 12.72", "F 8.14 7.26 12.72", "F 11.99 0.30 11.69", "F 5.94 6.36 11.69", "F 9.02 0.04 11.52", "F 2.97 6.09 11.52", "F 3.67 2.58 11.02", "F 9.72 8.63 11.02", "F 9.48 5.85 10.99", "F 3.42 11.90 10.99", "F 1.27 10.73 10.18", "F 7.32 4.68 10.18", "F 7.86 10.24 10.16", "F 1.81 4.19 10.16", "F 1.53 1.30 10.04", "F 7.58 7.35 10.04", "F 4.52 4.71 10.00", "F 10.57 10.76 10.00", "F 10.55 1.69 9.66", "F 4.49 7.74 9.66", "F 7.43 0.42 9.11", "F 1.38 6.48 9.11", "F 5.62 10.73 9.10", "F 11.67 4.68 9.10", "F 12.07 9.09 8.23", "F 6.02 3.03 8.23", "F 9.06 6.04 8.22", "F 3.01 12.09 8.22", "F 9.07 3.00 8.15", "F 3.02 9.06 8.15"], "others": ["W 9.33 10.35 11.54", "W 3.28 4.30 11.54", "W 1.66 12.02 11.46", "W 7.71 5.96 11.46", "W 7.56 10.58 8.08", "W 1.51 4.53 8.08", "N 2.92 3.13 8.06", "N 8.97 9.18 8.06", "N 12.05 0.05 8.03", "N 6.00 6.10 8.03", "W 1.44 1.54 7.90", "W 7.49 7.60 7.90", "W 4.49 4.63 7.90", "W 10.54 10.68 7.90", "W 10.67 1.46 7.81", "W 4.62 7.51 7.81", "W 7.42 1.38 7.35", "W 1.36 7.43 7.35", "W 4.67 10.74 7.34", "W 10.73 4.68 7.34", "W 0.06 2.98 6.18", "W 6.11 9.03 6.18", "W 3.07 6.00 6.18", "W 9.12 12.05 6.18", "W 5.86 3.16 6.10", "W 11.91 9.21 6.10", "W 2.89 0.19 6.10", "W 8.94 6.24 6.10", "W 9.04 9.11 6.06", "W 2.99 3.06 6.06", "W 0.04 12.06 5.99", "W 6.09 6.01 5.99", "W 2.99 9.11 5.96", "W 9.04 3.06 5.96", "W 12.09 6.06 5.83", "W 6.04 0.01 5.83"]}, "notes_on_the_results": {"doubts": ["Of the starting surface: It's magnetic in r²SCAN+rVV10 (3.0 μB over all atoms) but hardly or not at all in RPBE, so that may be r²SCAN's known excess of magnetism."]}, "run_times": ["r²SCAN+rVV10 relaxation of the starting surface in our DFT code, with other functionals' single points (96 atoms): 5,191 s on 16 vCPUs (AMD EPYC).", "r²SCAN+rVV10 relaxations of a gas in our DFT code, with other functionals' single points, 8 runs (1 to 7 atoms): 56 to 1,851 s each on 8 vCPUs (AMD EPYC).", "r²SCAN+rVV10 relaxations with the treatment undone, in our DFT code (96 atoms): 10,903 s on 60 vCPUs (AMD EPYC).", "r²SCAN+rVV10 relaxations of the surfaces that products leave behind, in our DFT code, with other functionals' single points (95 atoms): 3,436 s on 32 vCPUs (AMD EPYC).", "basin hopping on the learned potentials PET-MAD-XS and PET-MAD-S (1.6), 2 runs (120 atoms): 3,716 to 3,788 s each on 16 vCPUs (AMD EPYC).", "random changes to structures, with no calculation, 2 runs: 11 s each on 4 vCPUs (Intel Xeon).", "relaxations with a learned potential, and not DFT, 2 runs (120 atoms): 36 to 41 s each on one shared H100.", "r²SCAN+rVV10 relaxations of a coverage's candidates in our DFT code, with other functionals' single points (120 atoms): 20,913 s on 60 vCPUs (AMD EPYC).", "r²SCAN+rVV10 relaxations of the surfaces that products leave behind, in our DFT code, with other functionals' single points (116 atoms): 14,336 s on 60 vCPUs (AMD EPYC).", "a look for atoms to remove, on the learned potential PET-MAD-S (1.6): 57 s on 32 vCPUs (AMD EPYC 9755)."]}